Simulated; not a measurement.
{"formula": "Rb2Ac2NpS6", "space_group": "C2/m", "property": "orbital make-up of the electronic states", "method": {"name": "r²SCAN+rVV10, with Löwdin's projections of the states", "program": "our DFT code", "known_error": "In our tests on 61 crystals, our DFT code and VASP agreed within 0.05 eV on a centre and 1 point on a share nine times in ten, but another choice of orbitals often changes a share by 10 to 60% of itself, and typically moves a centre by 0.1 eV, or by 0.3 for an early metal's d and 0.7 for a metal's p."}, "notes": ["Our DFT code projects the states on free atoms' orbitals, made orthogonal by Löwdin's method, and our own script averages over energy, so counts and shares are approximate.", "A shell's centre is the mean energy of the middle 80% of its filled states, over all its element's atoms, and its marks are the means around their 10% and 90% points. Its count includes its share of the bonds, so a formally empty shell has one too.", "Energies are from the valence-band top, and states are counted down to −12 eV, or −17 for Rb 4p, Ac 6d, Np 6d and S 3p. A shell may have gaps between its marks, so its centre is a mean and needn't be a level. Weight in a distant band can pull a mark far out, and the centre too.", "In reality the 5f states of Np are much changed by spin–orbit coupling and by correlation, which are left out, so their figures are only a rough guide.", "The shares of the highest filled and the lowest empty state are means over any states that are degenerate with them. Those within 0.3 eV can differ, since a flatter band nearby can outweigh that state.", "The rest of the states lies in shells that aren't named, such as most elements' outer s, or in no orbital, as between the atoms. Most metals' empty p shells aren't projected on, so their neighbours' counts and shares take in part of that weight.", "The d shells of Ac and Np are wide enough to take in part of the neighbours' states, so their weight in the filled states can be too high.", "The f shell of Ac is empty in the free atom, so its count is mixed in from other states, and its weight in the filled states depends much on the projection.", "These states are calculated without spin–orbit coupling, which would split Rb 4p.", "The remaining notes are on the crystal's structure and ground state.", "A partly filled 5f shell has several states in r²SCAN, and a calculation can end in one that is up to 0.1 eV per atom above the lowest, with another gap and another ranking of the magnetic orders.", "The ground state's moments on neptunium are the spins alone, without the orbital moments that spin–orbit coupling brings. The real moments on neptunium, and their order, may be quite different, or they may vanish.", "r²SCAN puts the filled 5f levels of neptunium too high and the empty ones too low, so the real gap may be much wider than r²SCAN's.", "With spin–orbit coupling a gap in r²SCAN+rVV10 is usually too narrow, so it needn't be nearer the real one than the gap without.", "r²SCAN+rVV10 can choose the wrong magnetic order, or give one to a crystal that really has none."], "caution": "The crystal's structure or ground state is in some doubt; see the notes after the results.", "values": {"filled_shells": {"Rb 4p": {"electrons_per_atom": 6.0, "centre_eV": -10.4, "lower_mark_eV": -10.9, "upper_mark_eV": -10.2}, "Ac 6d": {"electrons_per_atom": 1.7, "centre_eV": null, "lower_mark_eV": null, "upper_mark_eV": -1.2}, "Ac 5f": {"electrons_per_atom": 0.5, "centre_eV": -2.63, "lower_mark_eV": -10.9, "upper_mark_eV": -0.8}, "Np 6d": {"electrons_per_atom": 2.3, "centre_eV": null, "lower_mark_eV": null, "upper_mark_eV": -1.6}, "Np 5f": {"electrons_per_atom": 3.9, "centre_eV": -0.63, "lower_mark_eV": -1.6, "upper_mark_eV": -0.1}, "S 3p": {"electrons_per_atom": 4.7, "centre_eV": -1.65, "lower_mark_eV": -2.7, "upper_mark_eV": -0.9}}, "shares_within_0.3_eV_of_the_valence_band_top_percent": {"Np 5f": 71, "S 3p": 24, "Ac 6d": 2, "Ac 5f": 1, "the rest": 2}, "shares_within_0.3_eV_of_the_conduction_band_bottom_percent": {"Np 5f": 79, "S 3p": 12, "Ac 6d": 4, "Ac 5f": 2, "the rest": 3}, "shares_of_the_highest_filled_state_percent": {"Np 5f": 60, "S 3p": 34, "Ac 6d": 2, "Ac 5f": 2, "the rest": 2}, "shares_of_the_lowest_empty_state_percent": {"Np 5f": 78, "Ac 6d": 11, "S 3p": 8, "Ac 5f": 1, "the rest": 3}, "other_spins_edge_below_the_valence_band_top_eV": 0.62, "other_spins_edge_above_the_conduction_band_bottom_eV": 0.62, "top_and_bottom_have_opposite_spins": false}, "structure": {"cell": {"a": 7.511, "b": 12.801, "c": 8.065, "beta": 108.03}, "sites": [["Rb", "4g", 0, 0.1707, 0], ["Ac", "4h", 0, 0.335, 0.5], ["Np", "2c", 0, 0, 0.5], ["S", "4i", 0.2359, 0, 0.3049], ["S", "8j", 0.2182, 0.1558, 0.6942]], "relaxed_in": "r²SCAN+rVV10", "starting_structure": "a calculated one from the Alexandria database"}, "ground_state": {"method": "r²SCAN+rVV10", "program": "our DFT code", "energy_above_hull_meV_per_atom": 70, "magnetic_order": "ferromagnetic", "kind_of_order_is_decided_in_this_method": false}, "notes_on_the_results": {"notes": ["Part of Ac 6d lies far down, among the s bands, which pull its lower mark down to −11.5 eV, and can pull its centre too, which comes out at −3.51 eV, so neither is given as a value.", "Part of Np 6d lies far down, among the s bands, which pull its lower mark down to −11.6 eV, and can pull its centre too, which comes out at −3.70 eV, so neither is given as a value.", "The highest energy at which Rb 4p holds most of the states is −10.05 eV, and the next band begins 6.85 eV above that.", "The remaining notes are on the crystal's structure and ground state.", "The magnetic order is undecided, since the lowest states are too close to rank with confidence. The spins lie 7.4 Å or more apart and hardly couple, so they would be paramagnetic at all but the lowest temperatures.", "The gap depends on the order: in r²SCAN+rVV10 and on the same k-points, another state, with opposed spins and no net moment, has a gap that is 0.08 eV wider."]}, "run_times": {"this_property": ["Our DFT code, r²SCAN+rVV10 single point with density of states (11 atoms, 4×4×4 k-mesh, 648-point k-mesh for the density of states, spin-polarised): 1.7 min on 16 vCPUs (AMD EPYC)."]}}